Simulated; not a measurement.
{"formula": "EuRhO3", "space_group": "Pnma", "property": "orbital make-up of the electronic states", "method": {"name": "r²SCAN, with Löwdin's projections of the states", "program": "our DFT code", "known_error": "In our tests on 61 crystals, our DFT code and VASP agreed within 0.05 eV on a centre and 1 point on a share nine times in ten, but another choice of orbitals often changes a share by 10 to 60% of itself, and typically moves a centre by 0.1 eV, or by 0.3 for an early metal's d and 0.7 for a metal's p."}, "notes": ["Our DFT code projects the states on free atoms' orbitals, made orthogonal by Löwdin's method, and our own script averages over energy, so counts and shares are approximate.", "A shell's centre is the mean energy of the middle 80% of its filled states, over all its element's atoms, and its marks are the means around their 10% and 90% points. Its count includes its share of the bonds, so a formally empty shell has one too.", "What a shell has below the lowest energy that is counted, as in the 2s bands of N, O and F, is left out, so its count can be short.", "Energies are from the valence-band top, and states are counted down to −12 eV. A shell may have gaps between its marks, so its centre is a mean and needn't be a level. Weight in a distant band can pull a mark far out, and the centre too.", "The shares of the highest filled and the lowest empty state are means over any states that are degenerate with them. Those within 0.3 eV can differ, since a flatter band nearby can outweigh that state.", "The rest of the states lies in shells that aren't named, such as most elements' outer s, or in no orbital, as between the atoms. Most metals' empty p shells aren't projected on, so their neighbours' counts and shares take in part of that weight.", "The d shell of Eu is wide enough to take in part of the neighbours' states, so its weight in the filled states can be too high.", "These states are calculated without spin–orbit coupling, which would split Eu 4f.", "The remaining notes are on the crystal's structure and ground state.", "r²SCAN puts Eu's filled 4f levels too high, which narrows the gap of a compound of divalent Eu or closes it, and its volume can be 5% too small. It also binds trivalent Eu too weakly, by about 0.6 eV for each Eu atom beyond its usual error, in our test against measurement.", "Beside the open 4f shell of trivalent Ce, Eu or Yb, the gap in r²SCAN usually opens at the 4f levels, and was 4 to 8 times too narrow in our tests on five oxides.", "r²SCAN can choose the wrong magnetic order, or give one to a crystal that really has none."], "caution": "The crystal's structure or ground state is in some doubt; see the notes after the results.", "values": {"filled_shells": {"Eu 5d": {"electrons_per_atom": 1.1, "centre_eV": -4.36, "lower_mark_eV": -6.2, "upper_mark_eV": -1.5}, "Eu 4f": {"electrons_per_atom": 6.3, "centre_eV": -1.08, "lower_mark_eV": -1.9, "upper_mark_eV": -0.6}, "Rh 4d": {"electrons_per_atom": 7.2, "centre_eV": -2.9, "lower_mark_eV": -6.2, "upper_mark_eV": -0.4}, "O 2p": {"electrons_per_atom": 4.8, "centre_eV": -3.91, "lower_mark_eV": -6.2, "upper_mark_eV": -1.2}}, "shares_within_0.3_eV_of_the_valence_band_top_percent": {"Rh 4d": 44, "O 2p": 30, "Eu 4f": 22, "Eu 5d": 2, "the rest": 2}, "shares_within_0.3_eV_of_the_conduction_band_bottom_percent": {"Eu 4f": 71, "Rh 4d": 14, "O 2p": 13, "Eu 5d": 1, "the rest": 1}, "shares_of_the_highest_filled_state_percent": {"Eu 4f": 68, "Rh 4d": 16, "O 2p": 14, "Eu 5d": 1, "the rest": 2}, "shares_of_the_lowest_empty_state_percent": {"Eu 4f": 85, "O 2p": 7, "Rh 4d": 7, "Eu 5d": 1, "the rest": 1}, "other_spins_edge_below_the_valence_band_top_eV": 0.13, "other_spins_edge_above_the_conduction_band_bottom_eV": 0.91, "top_and_bottom_have_opposite_spins": false}, "structure": {"cell": {"a": 5.745, "b": 7.695, "c": 5.363}, "sites": [["Eu", "4c", 0.0771, 0.25, 0.4754], ["Rh", "4a", 0, 0, 0], ["O", "4c", 0.4645, 0.25, 0.6126], ["O", "8d", 0.1954, 0.5546, 0.6869]], "relaxed_in": "r²SCAN", "starting_structure": "a measured one from the Crystallography Open Database"}, "ground_state": {"method": "r²SCAN", "program": "our DFT code", "energy_above_hull_meV_per_atom": 0, "magnetic_order": "ferromagnetic", "kind_of_order_is_decided_in_this_method": false}, "notes_on_the_results": {"notes": ["The remaining notes are on the crystal's structure and ground state.", "Learned potentials relaxed some other structures of this formula and put them higher, and DFT didn't calculate them, so one may still be lower.", "Its Eu has a moment of about 6 μB, which marks it as trivalent, or nearly so. The real trivalent ion has no moment in its ground state, since its orbital moment, which is left out here, cancels its spin. r²SCAN also puts its one empty majority-spin 4f level at or just above the Fermi level, which closes any real gap or makes it far too narrow.", "The magnetic order is undecided, since an order that lay near or below parallel spins in rougher runs has no final run on this structure.", "A distortion to a lower symmetry shifts atoms by up to 0.04 Å, which is averaged out in the structure that is given."]}, "run_times": {"this_property": ["Our DFT code, r²SCAN single point with density of states (20 atoms, 210 k-points, 880-point k-mesh for the density of states, spin-polarised): 5.4 min on 16 vCPUs (AMD EPYC)."]}}